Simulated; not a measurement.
{"formula": "CaZnPb", "space_group": "P6_3mc", "property": "Bader charges", "method": {"name": "r²SCAN, with Bader's analysis of the density", "program": "our DFT code", "known_error": "In our tests on over 100 crystals, our DFT code's and VASP's mean charges of an element differed by 0.01 e in the median, and by about 0.3 e at most, in perchlorates, where our DFT code's match a calculation with all the electrons."}, "notes": ["A Bader charge is not an oxidation state: in a salt it's usually smaller, and in an alloy it also counts how the atoms share the space.", "Our own script averages the atoms' charges, and gives any maximum of the density on a bond between two like atoms of a non-metal or metalloid to those atoms.", "Electrons between the atoms, as in an electride, count as an atom's unless the density has a maximum there.", "The values leave out spin–orbit coupling."], "caution": "The crystal's structure or ground state is in some doubt; see the notes after the results.", "structure": {"cell": {"a": 4.726, "c": 7.691}, "sites": [["Ca", "2a", 0, 0, 0], ["Zn", "2b", "1/3", "2/3", 0.1861], ["Pb", "2b", "1/3", "2/3", 0.7822]], "relaxed_in": "r²SCAN", "starting_structure": "a calculated one from the Materials Cloud three-dimensional crystals database, as copied in the data set Massive Atomic Diversity"}, "values": {"mean_charges_e": {"Ca": 1.36, "Zn": -0.27, "Pb": -1.09}, "mean_basin_volumes_Å3": {"Ca": 14.9, "Zn": 21.9, "Pb": 37.5}}, "ground_state": {"method": "r²SCAN", "program": "our DFT code", "energy_above_hull_meV_per_atom": 0, "magnetic_order": "none"}, "notes_on_the_results": {"notes": ["The remaining notes are on the crystal's structure and ground state.", "Learned potentials relaxed some other structures of this formula and put them higher, and DFT didn't calculate them, so one may still be lower.", "Spin–orbit coupling takes the ground state's density of states at the Fermi level from 0.10 to 0.13 per eV per atom."]}, "run_times": {"this_property": ["Our DFT code, r²SCAN single point with Bader charges (6 atoms, 847 k-points): 20 s on 4 vCPUs (AMD EPYC)."]}}